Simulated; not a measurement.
{"film": "amorphous In₂O₃", "defect": "an oxygen vacancy", "series": "Oxygen vacancies in amorphous In₂O₃, from site to site", "method": "Plane-wave PAW DFT in our DFT code, at the one k-point (¼, ¼, ¼) and at the film's own fixed lattice. r²SCAN found the structures, with the middle of a smooth cutoff at 330 eV in the searches and then at 540 eV. HSE06, DD-PBE0 and HISS are single points at those structures, at 510 eV. DD-PBE0 has 1/ε∞ = 0.243 of exact exchange, by the film's calculated ε∞, and HISS is a double range-separated hybrid. An even number of electrons was relaxed without spin, and then tested for a lower magnetic state in r²SCAN, but in the hybrids only at saddles with a narrow gap. \"HSE06, relaxed\" is no single point, but has each structure converged again in HSE06. At each charge DFT relaxed starting structures about the site, and for a full shell that stayed there a learned potential proposed more. The lowest form at the site was taken, which needn't be the lowest in the cell. Where hops were searched, it then settled, step by step, into any lower minimum that it reaches with its electrons kept, either over less than 0.2 eV or, if that minimum is no hop away, by a way no higher than its lowest hop. Values are for the settled form unless they say otherwise. A vacancy lies at that O site of the perfect film which is left over when all O are matched to those by the least movement, so it can move while trapped electrons stay on some of the same metals. An ionised one often settles at another site, and its main level then includes that move. Annealing, which wasn't done, would let an ionised one find lower sites and the glass close up further about it, and so raise its levels. A formation energy has the Fermi level at the conduction edge, counts O from ½O₂ and H from ½H₂ at rest, and has Kumagai and Oba's correction for a charge's images. A level (q/q′) is the Fermi level at which those charges tie. Levels are counted from the same method's conduction edge in the perfect cell, with its atoms at rest, so a negative one is in the gap and a positive one in the band. That edge is at Γ, from a 2×2×2 mesh. Electrons that spread over more than a quarter of the atoms are the band's, and give no value. Atoms' shares and charges, lengths and harmonic wavenumbers are r²SCAN's. A free energy adds the ideal gas and three modes for each atom that comes or goes, and no other change in the film's vibrations or edges. To see whether the glass itself had relaxed, each full shell's form was undone, with any missing O put back in the best of up to 25 holes. A form one hop away wasn't, and may include such a gain. It's the end of one of the lowest few hops, and others may end lower. In, Ga and Zn count as bonded to O within 2.65, 2.35 and 2.5 Å, and to H within 2.45, 2.2 and 2.25. A bond to O is broken or made if it passes that by 0.15 Å on both sides. Coordinates are in Å from the O, the vacant site, the H or the middle of two H.", "film's_making": "The film is modelled by 7 cubic, periodic and stoichiometric cells of 180 atoms, with no surface and no hydrogen of their own. A learned potential cooled each from a melt, at 30 K/ps from 1,900 to 700 K, at no pressure. Most compositions were cooled more slowly, but those like this one then tend to crystallise. 5 more of this film's cells were dropped for beginning to crystallise. r²SCAN relaxed the cells to zero pressure, though a cube keeps a shear stress of about 1 GPa, and aged them: it put a vacancy (neutral, and +2) or a proton at each O, or a hydride beside each metal atom, relaxed, undid that and relaxed again, and kept any form that was over 0.04 eV lower with no O–O or metal–metal bond. A wider search can still find lower ones. A sputtered or ALD film isn't made so, and its structure may differ.", "known_errors": "At 34 sites r²SCAN's search was repeated with twice the effort and another seed. Of their 60 forms, 49 kept their energy within 0.05 eV. Seven came out lower, by up to 0.4 eV (about 30% of r²SCAN's gap), and four higher, by up to 0.75. Forms in five compositions were relaxed again in cells eight times as large, in r²SCAN at the lower cutoff and with no new search. Some bare vacancies then gave their electrons to the band, and fell by 0.4 to 1.5 eV (30% of r²SCAN's gap or more), so the small cell can hold forms that a film wouldn't. They were all three neutral ones whose filled level lay within 0.3 eV of the conduction edge, three of 13 from there to 0.7, and seven of nine at +1 within 0.6, but none of 13 deeper forms. With electrons kept at the defect, 39 levels moved by 0.05 eV (root mean square; 4% of that gap), and 81 formation energies by 0.06, but 20 others, in which more than five atoms move over 0.5 Å, by 0.18 (15%). At the same structures, 16 r²SCAN levels differed in VASP by 0.04 eV, and 40 formation energies by 0.07 (root mean squares; 3 and 5% of the gap). From each method's conduction edge, 29 levels lay on average 0.57 eV higher in r²SCAN than in the RPA with G₀W₀'s edge, and 0.40 higher in HSE06 (19 and 14% of G₀W₀'s gap). DD-PBE0's and HISS's differed from the RPA's by 2 and 5% of it (root mean squares), though their gaps are 17% wider. Where the ionised vacancy barely stays at its site, how far it settles depends on the search. ", "lab_check": "We found no measured thermodynamic level or formation energy of this defect in an amorphous film, so those and their trends with composition are unchecked. In crystalline ZnO, each method makes the vacancy deep, with no stable +1 charge, as is observed. Its filled level's depth there was 32% (1.0 eV) less than its absorption peak's energy in HSE06, which misses our bar of 0.8 eV, and 9 to 11% less in DD-PBE0 and HISS. With no bar set, 53 neutral vacancies' filled levels in amorphous InGaZnO₄ were compared with the mean optical depths of states in two sorts of transistor, which were put down to vacancies only by comparison with DFT. On average HSE06's were 17 and 31% too shallow, DD-PBE0's 36 and 13% too deep, and HISS's within 15%. HSE06's gap of amorphous InGaZnO₄ is 21% under measured ones, and DD-PBE0's and HISS's are 8 to 9% over.", "cell": {"atoms": "In72 O108", "side_Å": 13.46, "film's_density_g/cm³": 6.77}, "site": "cell 3, site 153 (In4), an O that was chosen at random, apart from its cell's others", "that_O_in_the_perfect_film": {"its_metals_(and_how_many_O_each_has)": "In at 2.10 Å (6 O), In at 2.18 Å (5 O), In at 2.21 Å (6 O), In at 2.22 Å (6 O)", "Bader_charge_e": -1.28, "electron's_potential_energy_over_the_mean_at_O_eV": -0.24, "atoms_within_3.5_Å_xyz": "O 0.00 0.00 0.00; In 0.37 2.07 -0.13; In 1.44 -0.56 1.53; In -2.14 0.01 0.56; In -0.03 -1.11 -1.92; O -2.05 -1.44 -1.17; O 0.90 1.30 2.29; O 1.88 0.18 -2.06; O -1.65 2.04 1.06; O -1.87 -1.69 1.66; O 1.10 -2.77 -1.28; O 3.07 -1.01 0.26; O -0.37 2.52 -2.13; O 0.99 -2.56 1.89; O -3.04 1.09 -1.12; O 2.52 2.37 -0.26"}, "cell's_gap_eV": {"r²SCAN": 0.95, "HSE06": 1.92, "DD-PBE0": 2.54, "HISS": 2.86, "HSE06, relaxed": 2.01}, "calculated_static_permittivity_in_the_correction": 15.9, "charges": [{"charge": "+2", "starting_structures": "28, of which 2 went to another place or bonding", "has_settled_at_another_O_site": {"its_metals_(and_how_many_O_each_has)": "In at 2.14 Å (6 O), In at 2.21 Å (6 O), In at 2.31 Å (6 O), In at 2.31 Å (6 O)", "Bader_charge_e": -1.31, "electron's_potential_energy_over_the_mean_at_O_eV": 0.74}, "from_the_chosen_site_Å": 2.79, "film's_change": {"furthest_move": "O by 2.57 Å", "move_over_0.5_Å": "1 O", "bonds_broken": "3 In–O", "bonds_made": "4 In–O"}, "atoms_within_3.5_Å_xyz": "In -0.82 1.54 -1.53; In 2.15 1.16 0.37; In 1.12 -2.23 0.46; O -1.77 -0.18 1.84; In -2.07 -1.54 0.13; O 0.31 -2.10 -1.50; O 2.49 -0.79 -0.52; O 1.18 -1.02 2.17; O -2.32 -0.06 -1.40; O 0.62 2.08 1.68; O 0.97 2.60 -0.91; O 0.31 0.47 -2.91; In -1.54 1.92 1.94; O -0.77 -3.00 0.84; O -2.23 2.34 -0.12; In 1.68 -1.11 -2.77", "formation_energy_eV": {"r²SCAN": 1.5, "HSE06": 1.58, "DD-PBE0": 2.14, "HISS": 2.7, "HSE06, relaxed": 1.64}, "of_which_the_images'_correction_in_r²SCAN_eV": 0.35, "formation_energy_at_the_chosen_site,_before_it_settles_eV": {"r²SCAN": 1.63, "HSE06": 1.75, "DD-PBE0": 2.31, "HISS": 2.91, "HSE06, relaxed": 1.83}, "to_add_for_a_free_energy_eV": {"for its O, against 0.2 bar of O₂": {"100 °C": -0.4, "250 °C": -0.55}}}, {"charge": "+1", "starting_structures": "1, of which 1 gave electrons to the conduction band", "no_form": "r²SCAN found none here, and the hybrids weren't tried."}, {"charge": "0", "starting_structures": "53, of which 47 gave electrons to the conduction band and 6 went to another place or bonding", "no_form": "r²SCAN found none here, and the hybrids weren't tried."}], "level_(+2/0)_from_the_conduction_edge_eV": "None was found: in r²SCAN no starting structure held further electrons at the defect while that stayed at its site, so there it's a shallow donor.", "note_on_the_runs": "A run of rough relaxations has up to four, with the time of all and the steps of the longest.", "run_times": ["rough r²SCAN relaxations of a search, in our DFT code, 31 runs (179 to 180 atoms): 66 to 808 s each on 8 vCPUs (AMD EPYC, Intel Xeon).", "relaxations with a learned potential, and not DFT (179 atoms): 7 s on one shared H100.", "rough r²SCAN relaxations of a search, in our DFT code, 9 runs (179 atoms): 202 to 2,244 s each on 4 vCPUs (AMD EPYC, Intel Xeon).", "r²SCAN relaxation and single point, in our DFT code, 2 runs (179 atoms): 295 to 354 s each on 8 vCPUs (AMD EPYC).", "single points in HSE06, DD-PBE0, HISS, with the search for lower states, in our DFT code, 3 runs (179 to 180 atoms): 37 to 48 s each on one H200.", "HSE06 relaxation and single point, in our DFT code, 3 runs (179 to 180 atoms): 24 to 25 s each on one H200.", "the molecule O₂ in each method, in our DFT code (2 atoms): 53 s on one H200.", "r²SCAN force constants by finite differences, in our DFT code (180 atoms): 343 s on 8 vCPUs (AMD EPYC).", "r²SCAN relaxation and single point, in our DFT code (180 atoms): 14 s on one H200.", "single points in r²SCAN, HSE06, DD-PBE0, HISS, with the search for lower states, in our DFT code (180 atoms): 130 s on one H200.", "single points in HSE06, with the search for lower states, in our DFT code (180 atoms): 45 s on one H200."]}